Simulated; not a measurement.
{"formula": "Lu2Cu2O5", "space_group": "Pna2_1", "property": "magnetic ordering temperature, exchange couplings and magnons", "method": {"name": "r²SCAN fit to collinear orders' energies, with a classical Monte Carlo", "program": "The DFT code and UppASD 6.0.2", "known_error": "On insulators in our tests, it came within a quarter of the measured ordering temperature for 8 of 17, and was mostly too high."}, "notes": ["The couplings are from the energies of collinear orders, with the relaxed crystal held. 21 runs were made, in cells of up to 72 atoms. The k-meshes have 12 to 24 points.", "The Curie–Weiss temperature is much rougher than an ordering temperature, and can have the wrong sign where couplings compete.", "With the same couplings, quantum spins S would have mean-field and Curie–Weiss temperatures (S + 1)/S times as large as these classical ones.", "An element's sites are numbered as they come in the structure.", "The remaining notes are on the crystal's structure and ground state.", "r²SCAN can choose the wrong magnetic order, or give one to a crystal that really has none."], "caution": "Some of these results are doubtful; see the notes after them.", "structure": {"cell": {"a": 10.689, "b": 3.404, "c": 12.34}, "sites": [["Lu", "4a", 0.0423, 0.2177, 0], ["Lu", "4a", 0.208, 0.2172, 0.3287], ["Cu", "4a", 0.0112, 0.3434, 0.7173], ["Cu", "4a", 0.2383, 0.1519, 0.612], ["O", "4a", 0.0712, 0.2805, 0.5665], ["O", "4a", 0.0761, 0.7243, 0.3572], ["O", "4a", 0.1247, 0.3258, 0.1645], ["O", "4a", 0.1782, 0.2142, 0.7632], ["O", "4a", 0.1742, 0.7195, 0.9722]], "relaxed_in": "r²SCAN", "starting_structure": "a measured one from the Crystallography Open Database"}, "values": {"neel_temperature_K": null}, "ground_state": {"method": "r²SCAN", "program": "dft", "energy_above_hull_meV_per_atom": 33, "magnetic_order": "antiferromagnetic"}, "notes_on_the_results": {"notes": ["This fit gave KCuF₃ five times its measured temperature, so with spins on Cu none of the figures below is given as a value.", "They are fitted to E = −Σ J e·e over pairs of unit vectors, so a positive J favours parallel spins. There are 16 couplings, out to 6.4 Å, which take in those of longer bonds. The fit has no separate term for 2 bonds within that reach. The fit misses the energies by 0.01 meV per spin, where those energies span 21 meV per spin. The spins are Cu1 1.0 and Cu2 1.0 μB, by the orders' net moments.", "The chief couplings in meV, each with the first atom's number of such neighbours and how their spins lie: Cu1–Cu2 +8.4 (1 at 2.83 Å, parallel), +8.7 (1 at 3.19 Å, parallel), −0.13 (1 at 3.89 Å, parallel), +2.3 (1 at 4.66 Å, parallel), +0.10 (1 at 5.66 Å, opposed), +0.16 (1 at 5.81 Å, opposed), +0.03 (1 at 5.81 Å, opposed), +0.10 (1 at 6.04 Å, opposed); Cu1–Cu1 +0.10 (2 at 3.40 Å, parallel), +0.11 (2 at 5.38 Å, parallel), +0.06 (2 at 6.02 Å, parallel), −1.0 (2 at 6.27 Å, opposed); Cu2–Cu2 +0.04 (2 at 3.40 Å, parallel), +0.10 (2 at 5.39 Å, parallel), +0.06 (2 at 6.00 Å, parallel), −0.45 (2 at 6.41 Å, opposed).", "All of one atom's couplings add up to: Cu1 +21.3, Cu2 +20.2 meV. In such a sum each counts as positive where it favours this order. In the model, parallel spins lie 1.0 meV per spin above this order, with the structure held.", "In the model this order is stable against every small turn, so no spiral, canting or other order lies lower.", "In a classical Monte Carlo (UppASD) it orders at 39 K, against 80 K in mean field. The Curie–Weiss temperature is +72 K.", "Magnons, by UppASD's linear spin-wave theory without anisotropy: their band is 79 meV wide, and long waves travel at 3.7 km/s in the fastest direction and 1.6 in the slowest.", "The remaining notes are on the crystal's structure and ground state.", "Without a U, the gap in r²SCAN of a compound with moments on an open d shell can be several times too narrow."]}, "run_times": {"this_property": ["r²SCAN single point, 21 runs (spin-polarised): from 34 s (36 atoms, 24 k-points) to 4.2 min (72 atoms, 12 k-points) on 16 vCPUs, summing to 36 min.", "UppASD, classical Heisenberg Monte Carlo temperature scan with the model's ground state and spin waves (8 spins and 64 couplings per cell, supercells of some thousands of spins): 60 s on 16 vCPUs (AMD EPYC).", "Together these used 9.8 vCPU-hours."]}}